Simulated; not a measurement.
{"formula": "CoFeTa4O12", "space_group": "Cmmm", "property": "relaxed structure and formation energy", "method": {"name": "r²SCAN+U (U = 2.3 eV on Co and 2.5 eV on Fe)", "program": "dft", "known_error": "On oxides and halides with a U in our tests, it missed measured formation enthalpies by 0.03 eV per atom and volumes by 1% on average. Its competing phases and elements may have used any of our builds. Put on one zero, their energies agreed within 0.13 meV per atom in nine of ten, but about one magnetic run in fifty ended in another state."}, "notes": ["A learned potential took the relaxation's first steps, and DFT finished it. No distortion of lower symmetry was looked for, except any that an order of spins or orbitals brings, so the crystal may be unstable against one.", "The values with spin–orbit coupling rest on a further run, with no atom moved and the spins started along c. All the others leave it out.", "The hull is built from a list of measured and predicted phases of these elements, in the same method. Most of those were relaxed by a learned potential and then loosely by DFT, which in a few left the potential's cell as it was.", "The energies of the metals with a U, and of O₂, F₂ and Cl₂, each have a shift that is fitted to measured formation enthalpies.", "A label such as Ta1 counts that element's sites, in the structure's order.", "The formation energy is relative to Co's fitted energy, Fe's fitted energy, bcc Ta and O₂'s fitted energy.", "Our list of phases has no other structure of this formula, so none was compared.", "In our tests on oxides, the gap in r²SCAN with a U missed measured ones by 0.5 eV on average, and was about as often too wide as too narrow.", "r²SCAN+U can choose the wrong magnetic order, or give one to a crystal that really has none."], "caution": "Some of these results are doubtful; see the notes after them.", "values": {"formation_energy_eV_per_atom": -2.841, "energy_above_hull_meV_per_atom": 0, "band_gap_eV": 2.08, "density_g_per_cm3": 8.23, "volume_Å3_per_atom": 11.56, "magnetic_order": "antiferromagnetic", "kind_of_order_is_decided_in_this_method": true, "net_moment_μB_per_formula_unit": 0.0, "formation_energy_with_spin_orbit_eV_per_atom": -2.838, "band_gap_with_spin_orbit_eV": 2.07, "dimensions_of_bonding": 3, "is_polar": false, "nearest_neighbours_Å": {"Ta–O": 1.97, "Fe–O": 2.09, "Co–O": 2.1}, "neighbours": {"Co": "6 O (2 at 2.10 and 4 at 2.13 Å) [CoO₆ octahedron, angles 80 to 100°]", "Fe": "6 O (2 at 2.09 and 4 at 2.16 Å) [FeO₆ octahedron, angles 80 to 100°]", "Ta1 and Ta2": "6 O at 1.97 to 2.01 Å [TaO₆ octahedron, angles 78 to 97°]", "O1": "2 Ta at 2.01 Å and 1 Fe at 2.09 Å", "O2": "2 Ta at 2.00 Å and 1 Co at 2.10 Å", "O3": "2 Ta at 1.97 and 1.98 Å and 1 Fe at 2.16 Å", "O4": "2 Ta at 1.97 and 1.99 Å and 1 Co at 2.13 Å"}, "shortest_distances_of_other_pairs_Å": {"Co–Ta": 3.03, "Fe–Ta": 3.04, "Ta–Ta": 3.09}, "lowest_mixture_of_other_formulas": [{"formula": "CoTa2O6", "space_group": "P4_2/mnm", "share_of_atoms": 0.5, "formation_energy_eV_per_atom": -2.814}, {"formula": "FeTa2O6", "space_group": "P4_2/mnm", "share_of_atoms": 0.5, "formation_energy_eV_per_atom": -2.867, "structure_is_from": "the Materials Project"}], "energy_above_that_mixture_meV_per_atom": 0}, "structure": {"cell": {"a": 6.718, "b": 6.745, "c": 9.182}, "sites": [["Co", "2a", 0, 0, 0], ["Fe", "2c", 0.5, 0, 0.5], ["Ta", "4k", 0, 0, 0.3302], ["Ta", "4l", 0, 0.5, 0.1685], ["O", "4h", 0.1889, 0, 0.5], ["O", "4i", 0, 0.3119, 0], ["O", "8n", 0, 0.2932, 0.32], ["O", "8o", 0.2046, 0, 0.1769]], "relaxed_in": "r²SCAN+U (U = 2.3 eV on Co and 2.5 eV on Fe)", "before_relaxation": {"source": "a calculated one from the Materials Project", "space_group": "Cmmm", "cell": {"a": 6.803, "b": 6.821, "c": 9.24}, "sites": [["Co", "2a", 0, 0, 0], ["Fe", "2c", 0.5, 0, 0.5], ["Ta", "4k", 0, 0, 0.3296], ["Ta", "4l", 0, 0.5, 0.1685], ["O", "4h", 0.1876, 0, 0.5], ["O", "4i", 0, 0.312, 0], ["O", "8n", 0, 0.2932, 0.3194], ["O", "8o", 0.2049, 0, 0.1768]]}}, "notes_on_the_results": {"notes": ["Through its 6 O, Co shares edges with 2 Ta, and corners with 8 Ta. Through its 6 O, Fe shares edges with 2 Ta, and corners with 8 Ta. Through its 6 O, Ta1 shares edges with 1 Co and 1 Ta, and corners with 4 Fe and 4 Ta (Ta–O–Ta 137 to 138°). Through its 6 O, Ta2 shares edges with 1 Fe and 1 Ta, and corners with 4 Co and 4 Ta (Ta–O–Ta 137 to 138°).", "Occupations of the d shells' natural orbitals, out of 1 for each spin, with U = 2.3 eV on Co and 2.5 eV on Fe: Co, majority 1.00 × 2, 0.99 × 3 and minority 0.99, 0.98, 0.11 × 2, 0.03; Fe, majority 1.00 × 2, 0.99 × 3 and minority 0.96, 0.12, 0.09, 0.03 × 2.", "The electrons with a U may settle in several states, and this is the lowest that a search found in this cell.", "Whether the band gap is direct is left open, since the calculated cell, of 36 atoms, is nearly 6 copies of a smaller one, whose bands it folds together."]}, "run_times": {"relaxation_and_ground_state": ["r²SCAN+U single point, 13 runs: from 12 s (18 atoms, 48 k-points, spin-polarised, light settings) to 47 s (36 atoms, 24 k-points, spin-polarised, light settings) on 4 vCPUs (AMD EPYC), summing to 6.2 min.", "r²SCAN+U single point, 4 runs (spin-polarised): from 13 s (18 atoms, 192 k-points) to 61 s (36 atoms, 96 k-points) on 16 vCPUs (AMD EPYC), summing to 2.1 min.", "r²SCAN+U search for the lowest filling of the orbitals, 2 runs (spin-polarised, light settings): 23 s (36 atoms, 6 k-points) and 2.1 min (18 atoms, 16 k-points) on 4 vCPUs (AMD EPYC).", "r²SCAN+U relaxation (18 atoms, 48 k-points, spin-polarised, 6 steps): 14 s on 16 vCPUs (AMD EPYC).", "r²SCAN+U single point with band energies, 3 runs (36 atoms, spin-polarised): from 23 s (16 k-points, bands at 13 k-points) to 1.8 min (96 k-points, bands at 71 k-points) on 16 vCPUs (AMD EPYC), summing to 3.8 min.", "r²SCAN+U+SOC single point with band energies (36 atoms, 16 k-points, bands at 13 k-points): 6.0 min on 16 vCPUs (AMD EPYC).", "Together these used 3.8 vCPU-hours."]}}